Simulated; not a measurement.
{"formula": "Ti4FeRu", "space_group": "Amm2", "property": "magnetic ground state among collinear orders", "method": {"name": "r²SCAN", "program": "dft", "known_error": "On metals of V to Ni other than oxides and halides in our tests, it told rightly whether a magnet has a net moment or is an antiferromagnet in 82 of 96, made strong magnets' net moments 14% too large on average, and gave moments to 13 of 22 that have no magnetic order. Its competing phases and elements may have used any of our builds. Put on one zero, their energies agreed within 0.13 meV per atom in nine of ten, but about one magnetic run in fifty ended in another state."}, "notes": ["The moments are spins alone, and a site's is that within a sphere whose radius is about 0.4 of its atom's shortest bond.", "A label such as Ti1 counts that element's sites, in the structure's order.", "r²SCAN puts the magnetic metals Cr, Fe and Co too low in energy beside many of their compounds, so one that has been made can seem unstable, most of all where that element is among its competing phases.", "Plain r²SCAN's moments in the antiferromagnetic metals that we tested were about right where the measured ones are large, but 1 to 2 μB too high where those are about 2 μB or less. Plain r²SCAN also gives moments, small or large, to many metals that have no magnetic order."], "caution": "Some of these results are doubtful; see the notes after them.", "structure": {"cell": {"a": 4.393, "b": 3.075, "c": 13.169}, "sites": [["Ti", "2a", 0, 0, 0], ["Ti", "2a", 0, 0, 0.3075], ["Ti", "2b", 0.5, 0, 0.1502], ["Ti", "2b", 0.5, 0, 0.4663], ["Fe", "2a", 0, 0, 0.6505], ["Ru", "2b", 0.5, 0, 0.81]], "relaxed_in": "r²SCAN", "starting_structure": "a calculated one from the Open Quantum Materials Database"}, "values": {"magnetic_order": "antiferromagnetic", "kind_of_order_is_decided_in_this_method": false, "net_moment_μB_per_formula_unit": 0.0, "site_moments_μB": {"Ti1": [0.29, -0.29], "Ti2": [0.24, -0.24], "Ti3": [0.4, -0.4], "Ti4": [0.14, -0.14], "Fe": [1.26, -1.26], "Ru": [0.06, -0.06]}, "list_of_orders": [{"order": "the ground state's order (spins opposed in none of the Fe–Fe pairs at 3.07 Å, none at 4.40 Å and all at 6.76 Å)", "energy_meV_per_magnetic_atom": -4.6}, {"order": "parallel spins on Fe", "energy_meV_per_magnetic_atom": 0}, {"order": "spins opposed in none of the Fe–Fe pairs at 3.07 Å, half at 4.40 Å and half at 6.76 Å", "energy_meV_per_magnetic_atom": 8.9}, {"order": "spins opposed in none of the Fe–Fe pairs at 3.07 Å, all at 4.40 Å and all at 6.76 Å", "energy_meV_per_magnetic_atom": 18.5}, {"order": "spins opposed in all of the Fe–Fe pairs at 3.07 Å, all at 4.40 Å and half at 6.76 Å (0.4 μB on Fe)", "energy_meV_per_magnetic_atom": 33}]}, "ground_state": {"method": "r²SCAN", "program": "dft", "energy_above_hull_meV_per_atom": 28}, "notes_on_the_results": {"notes": ["By their coarse meshes of k-points, the list's energies can be several meV off.", "The magnetic order is undecided, since the lowest states are too close to rank with confidence. One of them has a net moment of 0.4 μB per formula unit, and the values are for another. Spins are parallel out to 6.15 Å, and opposed in all of the Fe–Fe pairs at 6.76 Å and in none at 7.56 Å. The spins form alternating (001) layers, 6.6 Å apart.", "This is the lowest state found from 15 collinear starts. The list's distances and energies, per Fe, are from rougher runs with fewer k-points, on the structure relaxed from parallel spins. With the two compared states relaxed and with the full k-points, this state lies 2.9 meV per Fe below the state whose large Fe spins are parallel. The list leaves out further states, from +21 up."]}}